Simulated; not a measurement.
{"formula": "BaEr2O4", "space_group": "Pnma", "property": "band gap", "method": {"name": "HSE06, without phonons or spin–orbit coupling", "program": "our DFT code"}, "notes": ["Real 4f levels can lie within the gap, and absorb light below it.", "The remaining notes are on the crystal's structure and ground state.", "Er is calculated as trivalent, with its 4f electrons held in the core, so their moment and levels are left out. Its PAW file is pslibrary's, regenerated with an added f projector that was set by agreement with VASP."], "caution": "The crystal's structure or ground state is in some doubt; see the notes after the results.", "values": {"band_gap_eV": 4.79, "gap_type": "direct", "valence_top_at": "Γ", "conduction_bottom_at": "Γ", "least_direct_gap_eV": 4.79}, "structure": {"cell": {"a": 10.34, "b": 3.412, "c": 12.002}, "sites": [["Ba", "4c", 0.2467, 0.25, 0.1495], ["Er", "4c", 0.073, 0.25, 0.3892], ["Er", "4c", 0.078, 0.25, 0.8916], ["O", "4c", 0.0698, 0.25, 0.574], ["O", "4c", 0.2906, 0.25, 0.8437], ["O", "4c", 0.3857, 0.25, 0.5179], ["O", "4c", 0.4811, 0.25, 0.2828]], "relaxed_in": "r²SCAN", "starting_structure": "a calculated one from the Materials Project"}, "ground_state": {"method": "r²SCAN", "program": "our DFT code", "energy_above_hull_meV_per_atom": 0, "band_gap_eV": 3.83, "magnetic_order_without_4f_moments": "none"}, "notes_on_the_results": {"notes": ["The remaining notes are on the crystal's structure and ground state.", "Learned potentials relaxed some other structures of this formula and put them higher, and DFT didn't calculate them, so one may still be lower."], "on_the_method": {"known_error": "In our tests on crystals other than halides to which it gave 4 to 6 eV, HSE06 missed 14 measured band gaps by 0.4 eV on average, nearly always too narrow, and 28 edges of absorption by as much, either way."}}, "run_times": {"this_property": ["Our DFT code, HSE06 single point with band energies (28 atoms, 12 k-points, bands at 4 k-points): 3.1 min on 16 vCPUs (AMD EPYC)."]}}